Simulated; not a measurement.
{"material": "amorphous Ga₀.₆Si₀.₄O₁.₄₆N₀.₁₆ on 4H-SiC", "family": "amorphous insulators on GaN and silicon carbide", "design": {"channel": "4H-SiC", "host": "Ga", "guest": "Si", "share": 0.4, "nitrogen": 0.1}, "what": "one cell of amorphous Ga₀.₆Si₀.₄O₁.₄₆N₀.₁₆", "formula": "Ga27N7O66Si18", "method": "Quenched from the melt with the learned potential PET-MAD, which also gave the vibrations, and relaxed with its cell in r²SCAN (our DFT code). The gap with vibrations is from one snapshot, so its difference from the gap at rest is noisy. A gap is at Γ. It passes over one filled level for every 20 anions, and up to as many empty ones that are spread over fewer than ten atoms. The optical permittivity is from r²SCAN in VASP.", "check_against_measurements": {"summary": "Barriers for holes were compared with 18 photoemission values from three groups, mostly of simple oxides on GaN. A change of insulator within one group's values was 0.63 eV off, against 1.03 eV for predicting no change, but among the metal oxides alone it was hardly better than predicting no change. Barriers for electrons failed the same check (1.6 eV off, no better than no change), and oxynitrides, the interface's own dipole and the other properties are unchecked.", "properties": {"barrier for holes": {"bar": "missed, with an error in a change of 0.63 eV, where 0.5 was allowed and predicting no change gives 1.03", "least_change_taken_as_resolved": "0.65 eV"}}, "failed": {"barrier for electrons": "an error in a change of 1.63 eV, against a bar of 0.50 and 1.60 for predicting no change"}}, "known_limit": "Against 12 measured cases on GaN and SiC, ten of this method's conduction edges were within about 0.8 eV, as often high as low. MgO's was about 3 eV too low, and that of an oxide of Al and Ti 1.5 eV too high. So a change in the barrier for electrons between insulators was no better than predicting none.", "caveats": ["By our own rule, a cell is partly crystallised if its cations' strongest Bragg peak is over half a perfect crystal's. Glassy ones have 0.15 to 0.4 of it, and some lie between.", "The hybrid's gaps of these glasses can miss those of real films by about 2 eV either way. Silica's is 9.9 eV against a measured 8.9 (Afanas'ev and Stesmans, 2000), and MgO's barriers on GaN are 2.3 eV for holes and 0.1 for electrons, against a measured 1.2 and 2.8 (Supardan and colleagues, 2019)."], "quench_ps": 14.1, "partly_crystallised": false, "density_g_cm3": 3.48, "optical_permittivity_zz": 2.752, "gap_ev": {"r2scan": 2.942, "hse06": 4.105, "dielectric_dependent_pbe0": 5.985, "dielectric_dependent_pbe0_with_vibrations": 5.581}, "cations": {"Ga": {"anions_around": 4.111, "median_bond_angstrom": 1.882}, "Si": {"anions_around": 4.0, "median_bond_angstrom": 1.63}}, "largest_force_left_ev_angstrom": 0.05, "structure_from_learned_potential": {"lattice_angstrom": [[11.917, 0.0, 0.0], [0.0, 11.917, 0.0], [0.0, 0.0, 11.917]], "sites_fractional": [["O", 0.2245, 0.5406, 0.4984], ["Si", 0.6426, 0.4336, 0.4099], ["O", 0.3578, 0.407, 0.0929], ["O", 0.8946, 0.0165, 0.6773], ["O", 0.8574, 0.198, 0.7993], ["N", 0.1193, 0.3609, 0.1897], ["Ga", 0.4588, 0.985, 0.0144], ["Ga", 0.6764, 0.7116, 0.812], ["Si", 0.5824, 0.1863, 0.1248], ["O", 0.3533, 0.4095, 0.6106], ["O", 0.0068, 0.8846, 0.8384], ["Ga", 0.8973, 0.864, 0.7398], ["Ga", 0.4619, 0.8728, 0.7721], ["O", 0.164, 0.9584, 0.6955], ["Ga", 0.7544, 0.7958, 0.5638], ["Ga", 0.2797, 0.3493, 0.965], ["Ga", 0.0527, 0.4502, 0.0689], ["Ga", 0.1925, 0.7122, 0.2514], ["Ga", 0.6133, 0.0239, 0.5347], ["O", 0.2629, 0.8882, 0.5053], ["O", 0.2991, 0.372, 0.3533], ["O", 0.7127, 0.5688, 0.7235], ["Ga", 0.3717, 0.462, 0.4597], ["O", 0.7556, 0.6433, 0.1622], ["Ga", 0.9049, 0.9684, 0.5232], ["O", 0.3324, 0.7785, 0.3185], ["O", 0.4555, 0.0033, 0.8596], ["Ga", 0.4229, 0.6565, 0.2792], ["Si", 0.6537, 0.4541, 0.6754], ["O", 0.7271, 0.3448, 0.3595], ["O", 0.9516, 0.7478, 0.0452], ["O", 0.3385, 0.8227, 0.7036], ["Si", 0.7375, 0.2555, 0.8179], ["O", 0.7614, 0.337, 0.9279], ["Si", 0.9533, 0.1364, 0.7252], ["Ga", 0.2361, 0.5155, 0.6522], ["O", 0.4701, 0.8112, 0.4844], ["O", 0.7846, 0.6531, 0.9026], ["O", 0.1696, 0.4575, 0.9614], ["O", 0.1105, 0.5122, 0.7292], ["Si", 0.0081, 0.7126, 0.6116], ["Ga", 0.1707, 0.5709, 0.8561], ["N", 0.5274, 0.6556, 0.1662], ["O", 0.1102, 0.6912, 0.3739], ["O", 0.4915, 0.5508, 0.9516], ["N", 0.057, 0.1068, 0.82], ["N", 0.1632, 0.7991, 0.1297], ["O", 0.9802, 0.2093, 0.6169], ["O", 0.2047, 0.956, 0.9181], ["Ga", 0.8486, 0.6415, 0.0455], ["Si", 0.5129, 0.2221, 0.387], ["O", 0.9094, 0.499, 0.0066], ["O", 0.1746, 0.2301, 0.4812], ["O", 0.2129, 0.2215, 0.0079], ["O", 0.1375, 0.6953, 0.9296], ["O", 0.9922, 0.0415, 0.434], ["N", 0.5034, 0.1868, 0.2493], ["O", 0.0075, 0.5992, 0.5383], ["Si", 0.8887, 0.3878, 0.9238], ["Ga", 0.3866, 0.0782, 0.2431], ["Si", 0.0993, 0.5761, 0.4403], ["O", 0.7091, 0.3375, 0.7112], ["Si", 0.4222, 0.3501, 0.7193], ["O", 0.4905, 0.6445, 0.6424], ["O", 0.9878, 0.3122, 0.9766], ["Ga", 0.2477, 0.8976, 0.0514], ["O", 0.7384, 0.9431, 0.506], ["O", 0.7441, 0.8192, 0.7251], ["O", 0.2897, 0.5803, 0.2524], ["O", 0.4654, 0.2282, 0.688], ["O", 0.0857, 0.5934, 0.1286], ["O", 0.6023, 0.1543, 0.4641], ["O", 0.9797, 0.2618, 0.3531], ["O", 0.6533, 0.4654, 0.5412], ["O", 0.9019, 0.4064, 0.2073], ["Ga", 0.5227, 0.1109, 0.7669], ["Ga", 0.5114, 0.4232, 0.0472], ["Ga", 0.2587, 0.4368, 0.2095], ["Si", 0.1102, 0.973, 0.8231], ["N", 0.9142, 0.8154, 0.57], ["O", 0.4045, 0.8351, 0.024], ["Ga", 0.0631, 0.1716, 0.9593], ["Si", 0.2706, 0.2385, 0.393], ["O", 0.3363, 0.0199, 0.1089], ["Ga", 0.4885, 0.7023, 0.0158], ["O", 0.6538, 0.7029, 0.5049], ["Ga", 0.0277, 0.1833, 0.4749], ["O", 0.3506, 0.3539, 0.8311], ["O", 0.6409, 0.4527, 0.139], ["O", 0.5398, 0.9889, 0.6643], ["Ga", 0.1508, 0.2029, 0.1565], ["Si", 0.5202, 0.6887, 0.5213], ["O", 0.7122, 0.2166, 0.1493], ["Ga", 0.7626, 0.3425, 0.2098], ["O", 0.252, 0.1676, 0.2741], ["N", 0.5294, 0.7437, 0.8525], ["Si", 0.0813, 0.7107, 0.0526], ["O", 0.3102, 0.5827, 0.7757], ["O", 0.9084, 0.4349, 0.799], ["O", 0.643, 0.5463, 0.3328], ["O", 0.409, 0.9808, 0.3592], ["Si", 0.228, 0.8568, 0.6343], ["O", 0.4532, 0.5982, 0.4304], ["O", 0.9477, 0.6874, 0.733], ["O", 0.526, 0.447, 0.7347], ["Ga", 0.8637, 0.5751, 0.7866], ["O", 0.5178, 0.3663, 0.41], ["Si", 0.0075, 0.3735, 0.2886], ["Ga", 0.4595, 0.6028, 0.7927], ["O", 0.3897, 0.1982, 0.4429], ["O", 0.1377, 0.7524, 0.6271], ["O", 0.049, 0.1108, 0.0989], ["Si", 0.3645, 0.8693, 0.4176], ["O", 0.529, 0.2729, 0.0311], ["O", 0.0513, 0.4732, 0.3694], ["O", 0.5731, 0.0579, 0.0771], ["O", 0.6452, 0.1616, 0.8359], ["Si", 0.6447, 0.5792, 0.1988]]}, "structure_after_r2scan": {"lattice_angstrom": [[12.071, -0.13, -0.193], [-0.13, 11.861, 0.211], [-0.193, 0.211, 11.815]], "sites_fractional": [["O", 0.2156, 0.5442, 0.5044], ["Si", 0.646, 0.434, 0.4127], ["O", 0.3628, 0.3998, 0.099], ["O", 0.8917, 0.0187, 0.6726], ["O", 0.8587, 0.1999, 0.7903], ["N", 0.1212, 0.3651, 0.1912], ["Ga", 0.4629, 0.985, 0.0158], ["Ga", 0.6725, 0.7117, 0.8129], ["Si", 0.5833, 0.186, 0.1273], ["O", 0.3483, 0.4108, 0.6121], ["O", 0.0123, 0.8836, 0.8316], ["Ga", 0.8979, 0.8639, 0.7372], ["Ga", 0.4613, 0.8742, 0.7705], ["O", 0.163, 0.9642, 0.6868], ["Ga", 0.7524, 0.7938, 0.5629], ["Ga", 0.2809, 0.3497, 0.9675], ["Ga", 0.0602, 0.4536, 0.0645], ["Ga", 0.1942, 0.7062, 0.2443], ["Ga", 0.6133, 0.0191, 0.5339], ["O", 0.2597, 0.8828, 0.5009], ["O", 0.3016, 0.3727, 0.3593], ["O", 0.7042, 0.5707, 0.7257], ["Ga", 0.3505, 0.4777, 0.4622], ["O", 0.7586, 0.6414, 0.1626], ["Ga", 0.8998, 0.9707, 0.5187], ["O", 0.3325, 0.776, 0.3162], ["O", 0.4576, 0.0021, 0.859], ["Ga", 0.4266, 0.6607, 0.2761], ["Si", 0.6452, 0.4542, 0.6801], ["O", 0.7471, 0.3632, 0.3732], ["O", 0.9514, 0.7478, 0.0403], ["O", 0.3333, 0.8272, 0.7066], ["Si", 0.7416, 0.2503, 0.82], ["O", 0.7719, 0.3235, 0.9337], ["Si", 0.9514, 0.1391, 0.7193], ["Ga", 0.2316, 0.5057, 0.6604], ["O", 0.4671, 0.8131, 0.4867], ["O", 0.7804, 0.6502, 0.9055], ["O", 0.1813, 0.4656, 0.9681], ["O", 0.1078, 0.5055, 0.7338], ["Si", 0.0035, 0.7129, 0.6121], ["Ga", 0.1707, 0.5766, 0.8548], ["N", 0.5306, 0.6593, 0.1659], ["O", 0.1093, 0.6884, 0.3643], ["O", 0.487, 0.5502, 0.9546], ["N", 0.056, 0.1084, 0.8158], ["N", 0.1647, 0.8017, 0.1234], ["O", 0.9806, 0.2133, 0.609], ["O", 0.2079, 0.9611, 0.9111], ["Ga", 0.8507, 0.6374, 0.0481], ["Si", 0.5163, 0.2195, 0.3827], ["O", 0.9144, 0.4983, 0.0041], ["O", 0.1859, 0.2206, 0.4872], ["O", 0.2097, 0.2232, 0.0141], ["O", 0.1311, 0.6986, 0.9228], ["O", 0.0011, 0.0357, 0.4381], ["N", 0.5006, 0.1834, 0.2455], ["O", 0.0027, 0.6039, 0.5343], ["Si", 0.893, 0.3859, 0.9235], ["Ga", 0.3805, 0.0812, 0.2383], ["Si", 0.0919, 0.5775, 0.4401], ["O", 0.7016, 0.3385, 0.7185], ["Si", 0.4188, 0.3485, 0.7228], ["O", 0.4859, 0.6438, 0.6453], ["O", 0.9982, 0.3155, 0.9706], ["Ga", 0.2536, 0.8972, 0.0445], ["O", 0.7357, 0.9426, 0.5028], ["O", 0.7461, 0.8168, 0.7243], ["O", 0.2947, 0.5787, 0.2506], ["O", 0.4624, 0.2289, 0.6927], ["O", 0.0878, 0.5966, 0.1267], ["O", 0.6068, 0.1517, 0.462], ["O", 0.9943, 0.2522, 0.3458], ["O", 0.6412, 0.4645, 0.5449], ["O", 0.9042, 0.404, 0.2069], ["Ga", 0.5268, 0.1095, 0.7655], ["Ga", 0.5122, 0.4217, 0.0526], ["Ga", 0.2643, 0.4343, 0.2087], ["Si", 0.1123, 0.9767, 0.8149], ["N", 0.9099, 0.816, 0.5698], ["O", 0.4057, 0.834, 0.0232], ["Ga", 0.0647, 0.1701, 0.9567], ["Si", 0.2778, 0.2348, 0.3976], ["O", 0.3405, 0.0193, 0.103], ["Ga", 0.4903, 0.7038, 0.0136], ["O", 0.6473, 0.7035, 0.5067], ["Ga", 0.0388, 0.1781, 0.476], ["O", 0.3449, 0.3521, 0.831], ["O", 0.6395, 0.4546, 0.1455], ["O", 0.541, 0.9872, 0.6644], ["Ga", 0.1422, 0.2054, 0.1615], ["Si", 0.5162, 0.6892, 0.5236], ["O", 0.7094, 0.2193, 0.1655], ["Ga", 0.7646, 0.3452, 0.222], ["O", 0.2527, 0.1706, 0.2756], ["N", 0.5293, 0.7447, 0.8518], ["Si", 0.0801, 0.715, 0.0461], ["O", 0.3067, 0.5858, 0.7763], ["O", 0.9001, 0.4372, 0.7965], ["O", 0.6411, 0.5518, 0.3372], ["O", 0.4012, 0.9817, 0.3571], ["Si", 0.224, 0.8598, 0.6323], ["O", 0.4495, 0.5993, 0.4316], ["O", 0.9467, 0.6829, 0.7341], ["O", 0.5215, 0.4458, 0.7405], ["Ga", 0.8541, 0.577, 0.7897], ["O", 0.5317, 0.3583, 0.3937], ["Si", 0.0114, 0.3725, 0.2875], ["Ga", 0.4556, 0.6023, 0.7959], ["O", 0.3974, 0.1946, 0.4433], ["O", 0.1314, 0.7558, 0.6296], ["O", 0.0444, 0.1101, 0.0992], ["Si", 0.36, 0.8672, 0.416], ["O", 0.5339, 0.2745, 0.0278], ["O", 0.0489, 0.4685, 0.3756], ["O", 0.5775, 0.059, 0.0781], ["O", 0.6528, 0.1511, 0.8363], ["Si", 0.6457, 0.5818, 0.2016]]}, "run_times": ["r²SCAN and HSE06 on the channel's crystal in our DFT code (8 atoms): 8 s on 16 vCPUs (Intel Xeon).", "melt, quench and vibrations of the glass with PET-MAD, 6 runs (118 atoms): 1,770 to 1,941 s each on 4 vCPUs (Intel Xeon).", "r²SCAN relaxation of the glass in our DFT code, 6 runs (118 atoms): 139 to 835 s each on 16 vCPUs (AMD EPYC).", "levels of the glass in our DFT code, once with HSE06 and twice with dielectric-dependent PBE0, 6 runs (118 atoms): 294 to 612 s each on 16 vCPUs (AMD EPYC).", "melt and quench of the insulator on the channel with PET-MAD, 10 runs (292 atoms): 551 to 3,168 s each on 16 vCPUs (AMD EPYC, Intel Xeon).", "r²SCAN relaxation of the stack in our DFT code, 10 runs (388 atoms): 219 to 612 s each on 16 vCPUs (Intel Xeon)."]}